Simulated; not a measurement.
{"formula": "C16H20CoO10", "space_group": "P-1", "property": "electronic permittivity and Born charges", "method": {"name": "HSE06 perturbation theory, with the ions held, on the structure from r²SCAN+rVV10, in its magnetic order", "program": "dft", "known_error": "In our tests of HSE06 on 15 magnetic insulators, beside four in which it gave no value or didn't finish, the electronic permittivity was typically 6% from the measured one, and no crystal's mean error was much over 10%, except in two compounds of Eu, whose values were 20 and 51% too high, but no tested crystal was molecular or hydrogen-bonded or was made of layers or chains."}, "notes": ["The indices and the reflectance, at normal incidence, hold well below the gap and above the vibrations, and the polarisability is by Clausius and Mossotti's relation. A single permittivity is a mean over directions, and the single index and the reflectance follow from the mean electronic permittivity. The principal indices are listed lowest first, and the birefringence is their spread.", "Tensors have x along a and y in the plane of a and b, and a Born tensor is that of the atom at its site's listed position, with a row for each direction of the field. An element's sites are numbered in the structure's order.", "The structure's stability wasn't tested in HSE06.", "The remaining notes are on the crystal's structure and ground state.", "Without a U, the gap in r²SCAN+rVV10 of a compound with moments on an open d shell can be several times too narrow.", "r²SCAN+rVV10 can choose the wrong magnetic order, or give one to a crystal that really has none."], "caution": "The crystal's structure or ground state is in some doubt; see the notes after the results.", "values": {"electronic_permittivity": 2.83, "refractive_index": 1.68, "principal_refractive_indices": [1.482, 1.69, 1.858], "birefringence": 0.376, "reflectance_below_the_gap": 0.065, "electronic_polarisability_Å3_per_formula_unit": 35.9, "electronic_permittivity_tensor": [[2.87, -0.31, 0.52], [-0.31, 2.7, 0.11], [0.52, 0.11, 2.93]], "born_charges_e": [{"site": "Co", "mean": 2.24, "tensor": [[1.92, 0.11, 0.26], [0.22, 2.06, 0.28], [0.07, 0.28, 2.74]]}, {"site": "H1", "mean": 0.06, "tensor": [[0.08, 0.13, -0.05], [0.15, 0, 0.02], [-0.01, 0.03, 0.11]]}, {"site": "H2", "mean": 0.02, "tensor": [[0.01, 0.12, 0], [0.09, 0.06, -0.09], [-0.09, 0.09, -0.01]]}, {"site": "H3", "mean": 0.71, "tensor": [[0.54, 0.11, 0.64], [0.03, 0.42, 0.04], [0.39, 0.14, 1.17]]}, {"site": "H4", "mean": 0.13, "tensor": [[0.13, -0.02, -0.05], [0.01, 0.15, -0.06], [-0.05, -0.05, 0.12]]}, {"site": "H5", "mean": 0.66, "tensor": [[0.44, -0.33, 0.2], [-0.23, 1.04, -0.22], [0.13, -0.2, 0.49]]}, {"site": "H6", "mean": 0.09, "tensor": [[0.16, -0.01, -0.05], [-0.01, 0.07, -0.13], [-0.03, -0.09, 0.03]]}, {"site": "H7", "mean": 0.02, "tensor": [[0.02, 0.08, -0.01], [-0.1, -0.05, 0.04], [-0.05, 0.14, 0.09]]}, {"site": "H8", "mean": 0.61, "tensor": [[0.81, 0.12, 0.31], [0.05, 0.47, 0.07], [0.28, 0.08, 0.56]]}, {"site": "H9", "mean": 0.66, "tensor": [[0.82, -0.26, 0.04], [-0.34, 0.58, 0.17], [-0.12, 0.27, 0.59]]}, {"site": "H10", "mean": 0.09, "tensor": [[0.11, 0.14, -0.07], [0.13, 0.04, 0.02], [-0.04, 0.03, 0.13]]}, {"site": "C1", "mean": 0.0, "tensor": [[-0.06, -0.14, 0.06], [-0.07, 0.08, 0.13], [0.1, 0.03, -0.01]]}, {"site": "C2", "mean": -0.01, "tensor": [[0.05, 0.08, 0.21], [0.04, -0.23, -0.1], [0.17, -0.12, 0.16]]}, {"site": "C3", "mean": 1.81, "tensor": [[1.78, -0.83, 0.41], [-1.12, 1.68, 0.69], [0.14, 0.97, 1.97]]}, {"site": "C4", "mean": -0.27, "tensor": [[-0.42, 0.23, -0.03], [-0.04, -0.14, 0.08], [-0.24, 0.38, -0.24]]}, {"site": "C5", "mean": 0.49, "tensor": [[0.71, -0.75, -0.11], [-0.29, 0.67, -0.17], [0.16, -0.68, 0.1]]}, {"site": "C6", "mean": -0.01, "tensor": [[-0.04, -0.1, 0.13], [-0.17, 0.04, 0.04], [0.07, 0.11, -0.04]]}, {"site": "C7", "mean": 0.92, "tensor": [[1.21, 0.04, 1.25], [-0.21, 0.12, -0.27], [1.07, -0.04, 1.44]]}, {"site": "C8", "mean": -0.28, "tensor": [[-0.32, -0.35, -0.26], [-0.02, -0.04, 0.11], [-0.09, -0.26, -0.48]]}, {"site": "O1", "mean": -1.58, "tensor": [[-1.75, 0.75, -0.6], [0.9, -1.55, 0.09], [-0.25, -0.14, -1.43]]}, {"site": "O2", "mean": -1.53, "tensor": [[-1.17, 0.31, -0.17], [0.34, -1.43, -0.89], [-0.14, -0.93, -1.99]]}, {"site": "O3", "mean": -1.16, "tensor": [[-1.12, 0.07, -0.58], [0.15, -1.11, -0.03], [-0.34, -0.14, -1.26]]}, {"site": "O4", "mean": -1.2, "tensor": [[-1.25, 0.09, -0.13], [0.1, -1.22, 0.05], [0.07, -0.06, -1.13]]}, {"site": "O5", "mean": -1.38, "tensor": [[-1.73, 0.46, -1.26], [0.49, -0.67, 0.27], [-1.16, 0.28, -1.73]]}]}, "structure": {"cell": {"a": 4.84, "b": 5.475, "c": 15.139, "alpha": 86.7, "beta": 82.87, "gamma": 85.51}, "sites": [["Co", "1a", 0, 0, 0], ["H", "2i", 0.0603, 0.6721, 0.4033], ["H", "2i", 0.0851, 0.3072, 0.3026], ["H", "2i", 0.2561, 0.6297, 0.9418], ["H", "2i", 0.2272, 0.2783, 0.7182], ["H", "2i", 0.2418, 0.292, 0.8742], ["H", "2i", 0.2833, 0.6296, 0.5026], ["H", "2i", 0.3471, 0.4584, 0.2311], ["H", "2i", 0.442, 0.7095, 1.0144], ["H", "2i", 0.4682, 0.064, 0.8813], ["H", "2i", 0.4342, 0.4199, 0.3764], ["C", "2i", 0.0766, 0.1626, 0.6009], ["C", "2i", 0.0858, 0.9844, 0.5373], ["C", "2i", 0.0789, 0.2635, 0.1636], ["C", "2i", 0.2395, 0.1369, 0.6702], ["C", "2i", 0.2356, 0.29, 0.2428], ["C", "2i", 0.2672, 0.7761, 0.5484], ["C", "2i", 0.4208, 0.9282, 0.6788], ["C", "2i", 0.4322, 0.7465, 0.6176], ["O", "2i", 0.1375, 0.5972, 0.8412], ["O", "2i", 0.1791, 0.1054, 0.1084], ["O", "2i", 0.2536, 0.6776, 0.0039], ["O", "2i", 0.316, 0.1632, 0.9141], ["O", "2i", 0.4258, 0.0822, 0.2517]], "relaxed_in": "r²SCAN+rVV10", "starting_structure": "a measured one from the Crystallography Open Database"}, "ground_state": {"method": "r²SCAN+rVV10", "program": "dft", "energy_above_hull_meV_per_atom": 157, "magnetic_order": "ferromagnetic", "kind_of_order_is_decided_in_this_method": false}, "notes_on_the_results": {"notes": ["The remaining notes are on the crystal's structure and ground state.", "Its volume ends 6% smaller than in the measured structure from which it began. The calculation leaves out thermal and zero-point expansion.", "The magnetic order is undecided, since the lowest states are too close to rank with confidence.", "The gap depends on the order: in r²SCAN+rVV10 and on the same k-points, another state, with opposed spins and no net moment, has a gap that is 0.06 eV wider."]}, "run_times": {"this_property": ["HSE06 single point (47 atoms, 12 k-points, spin-polarised): 85 s on 16 vCPUs (Intel Xeon).", "HSE06 DFPT permittivity and Born charges with their ground state (47 atoms, 12 k-points, further k-points of its own for the field's response, spin-polarised): 8.9 min on 32 vCPUs (Intel Xeon).", "Together these used 5.1 vCPU-hours."]}}